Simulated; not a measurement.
{"formula": "K3NaSi4", "space_group": "P2_1/c", "property": "electronic permittivity and Born charges", "method": {"name": "HSE06 perturbation theory, with the ions held, on the structure from r²SCAN", "program": "dft", "known_error": "In our tests of HSE06 on 19 crystals without moments, the electronic permittivity was typically 2% from the measured one, and at worst 35% too low."}, "notes": ["The indices and the reflectance, at normal incidence, hold well below the gap and above the vibrations, and the polarisability is by Clausius and Mossotti's relation. A single permittivity is a mean over directions, and the single index and the reflectance follow from the mean electronic permittivity. The principal indices are listed lowest first, and the birefringence is their spread.", "Tensors have x along a and y in the plane of a and b, and a Born tensor is that of the atom at its site's listed position, with a row for each direction of the field. An element's sites are numbered in the structure's order.", "The structure's stability wasn't tested in HSE06.", "The remaining notes are on the crystal's structure and ground state.", "The gap in r²SCAN is typically 20 to 30% too narrow, by our tests."], "caution": "Some of these results are doubtful; see the notes after them.", "values": {"electronic_permittivity": 5.5, "refractive_index": 2.35, "principal_refractive_indices": [2.3, 2.35, 2.386], "birefringence": 0.086, "reflectance_below_the_gap": 0.162, "electronic_polarisability_Å3_per_formula_unit": 35.2, "electronic_permittivity_tensor": [[5.68, 0, -0.05], [0, 5.29, 0], [-0.05, 0, 5.54]], "born_charges_e": [{"site": "K1", "mean": 1.16, "tensor": [[0.98, -0.08, -0.11], [-0.07, 1.2, -0.01], [-0.11, -0.04, 1.31]]}, {"site": "K2", "mean": 1.17, "tensor": [[1.17, 0.11, -0.06], [0.06, 1.48, 0.04], [-0.09, 0.02, 0.88]]}, {"site": "K3", "mean": 1.04, "tensor": [[1.16, -0.09, 0.21], [-0.01, 1.04, 0.06], [0.14, 0.03, 0.91]]}, {"site": "Na", "mean": 1.01, "tensor": [[1.33, 0.1, 0.01], [0.01, 0.42, -0.53], [0.08, -0.51, 1.27]]}, {"site": "Si1", "mean": -1.04, "tensor": [[-1.39, -0.09, -0.33], [-0.24, -0.68, -0.25], [-0.62, -0.13, -1.03]]}, {"site": "Si2", "mean": -1.1, "tensor": [[-1.01, -0.15, 0.23], [-0.1, -0.79, 0.39], [0.31, 0.48, -1.5]]}, {"site": "Si3", "mean": -1.17, "tensor": [[-1.09, 0.49, 0.27], [0.32, -1.28, -0.32], [0.19, -0.39, -1.14]]}, {"site": "Si4", "mean": -1.08, "tensor": [[-1.14, -0.54, -0.22], [-0.39, -1.39, -0.12], [0.1, -0.01, -0.7]]}]}, "structure": {"cell": {"a": 6.713, "b": 13.811, "c": 11.6, "beta": 114.02}, "sites": [["K", "4e", 0.1264, 0.1432, 0.0697], ["K", "4e", 0.2662, 0.5234, 0.2355], ["K", "4e", 0.2851, 0.1131, 0.4749], ["Na", "4e", 0.4327, 0.7162, 0.6284], ["Si", "4e", 0.0756, 0.1929, 0.7681], ["Si", "4e", 0.1529, 0.6289, 0.9366], ["Si", "4e", 0.2199, 0.5847, 0.7549], ["Si", "4e", 0.2895, 0.7499, 0.8384]], "relaxed_in": "r²SCAN", "starting_structure": "a calculated one from the Materials Cloud three-dimensional crystals database, as copied in the data set Massive Atomic Diversity"}, "ground_state": {"method": "r²SCAN", "program": "dft", "energy_above_hull_meV_per_atom": 0, "magnetic_order": "none"}, "notes_on_the_results": {"notes": ["Those differ slightly, which adds to the error of any difference between the runs, and can by itself fail a check.", "The field's first k-mesh was too coarse, so HSE06's response is from a finer one.", "Where the gap without exact exchange is narrow or closed, as it is here, HSE06's electronic permittivity can be far off."]}, "run_times": {"this_property": ["HSE06 single point (32 atoms, 6 k-points): 42 s on 16 vCPUs (Intel Xeon).", "HSE06 DFPT permittivity and Born charges with their ground state (32 atoms, 6 k-points): 22 min on 32 vCPUs (Intel Xeon).", "r²SCAN DFPT permittivity and Born charges with their ground state (32 atoms, 6 k-points): 2.1 min on 16 vCPUs (Intel Xeon).", "r²SCAN DFPT permittivity and Born charges with their ground state (32 atoms, 20 k-points, further k-points of its own for the field's response): 69 s on 16 vCPUs (Intel Xeon).", "HSE06 DFPT permittivity and Born charges with their ground state (32 atoms, 24 k-points, further k-points of its own for the field's response): 6.8 min on 32 vCPUs (Intel Xeon).", "Together these used 16 vCPU-hours."]}}